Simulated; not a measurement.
{"formula": "Ce5Ga3", "space_group": "I4/mcm", "property": "magnetic moments under pressure", "method": {"name": "r²SCAN, from cells of slightly less and more volume with the shape and atoms relaxed, at 0 K", "program": "dft", "known_error": "In our tests of r²SCAN on three strongly magnetic metals, the net moment's fall with pressure was within 12% of the measured one in two of them, but three times too small in YFe₂, and in 29 crystals whose d ln m/d ln V was 1 or more, another meta-GGA found no magnetic order in half, and typically differed by a factor of two in the rest."}, "notes": ["The remaining notes are on the crystal's structure and ground state.", "A real form can lie above another if it is made at high pressure or temperature. DFT can also misrank two forms, as r²SCAN puts rutile above anatase, and hcp Co above bcc.", "r²SCAN leaves the 4f electron of trivalent Ce at the Fermi level, which can make an insulator a metal. A partly filled 4f shell has several states in r²SCAN, and a calculation can end in one that is up to 0.1 eV per atom above the lowest.", "r²SCAN can give a metal moments that are too large, or that the real one lacks, and can choose the wrong order."], "caution": "Some of these results are doubtful; see the notes after them.", "structure": {"cell": {"a": 12.078, "c": 5.796}, "sites": [["Ce", "4b", 0, 0.5, 0.25], ["Ce", "16k", 0.09, 0.2203, 0], ["Ga", "4a", 0, 0, 0.25], ["Ga", "8h", 0.1582, 0.6582, 0]], "relaxed_in": "r²SCAN", "starting_structure": "a measured one from the Crystallography Open Database"}, "values": {"log_moment_slope_with_log_volume": null, "hydrostatic_bulk_modulus_GPa": null}, "ground_state": {"method": "r²SCAN", "program": "dft", "energy_above_hull_meV_per_atom": 40, "magnetic_order": "ferromagnetic", "kind_of_order_is_decided_in_this_method": false}, "notes_on_the_results": {"notes": ["Under pressure the cell's shape doesn't follow smoothly, so the numbers that follow may be far off, and don't count as results. With 2% less and more volume (steps of 0.02 in ln V), and the shape and atoms relaxed, in the same magnetic order, the pressure changes by +0.89 and −0.83 GPa, which is a bulk modulus of 43.2 GPa. Each 1% of volume changes a by 0.35% and c by 0.30%. The integral of the spin density's size, which is 0.85 μB per atom, changes by −1.73% when squeezed and by +1.75% when stretched, so d ln m/d ln V is 0.87. The net moment changes by −0.066 and +0.063 μB per formula unit.", "Its elastic constants didn't settle whether the structure is mechanically stable, and these results are for it with its symmetry kept.", "The remaining notes are on the crystal's structure and ground state.", "Another structure of this formula, one built by analogy with a form of Sm₅Ga₃, in space group I4/mcm too but with its atoms arranged differently, lies 19 meV per atom below the crystal.", "The magnetic order is undecided, since the lowest states are too close to rank with confidence.", "The magnetic order is in doubt, since the runs that ranked the orders may have filled the orbitals differently."]}, "run_times": {"this_property": ["r²SCAN relaxation in a fixed cell, 7 runs (16 atoms, 192 k-points, spin-polarised): from 2.4 min (1 step) to 5.8 min (3 steps) on 16 vCPUs (AMD EPYC), summing to 27 min."]}}